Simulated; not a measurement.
{"formula": "Mg6Pd5Bi", "space_group": "Immm", "property": "relaxed structure and formation energy", "method": {"name": "r²SCAN", "program": "our DFT code", "known_error": "On alloys and other crystals with few anions or none in our tests, it missed measured formation enthalpies by 0.05 eV per atom and volumes by 1.5% on average. Its competing phases and elements may have used any of our builds. Put on one zero, their energies agreed within 0.13 meV per atom in nine of ten, but about one magnetic run in fifty ended in another state."}, "notes": ["The values with spin–orbit coupling rest on a further run, with no atom moved. All the others leave it out. In our tests on six compounds, our DFT code and VASP differed by 0.01 eV per atom on average in the coupling's effect on the formation energy.", "The hull is built from a list of measured and predicted phases of these elements, in the same method. Most of those were relaxed by a learned potential and then loosely by DFT, which in a few left the potential's cell as it was.", "In our tests the cohesive energies of 22 transition metals missed by 0.4 eV per atom on average, and a compound carries its elements' errors in proportion.", "Without spin–orbit coupling, which lowers free atoms of Tl, Pb, Bi and Po, the cohesive energy is too high.", "The states at the Fermi level are averaged over about 0.1 eV.", "A label such as Mg1 counts that element's sites, in the structure's order.", "The formation energy is relative to hcp Mg, fcc Pd (ferromagnetic in r²SCAN, unlike the real metal; the moments lower that metal by about 10 meV per Pd atom) and rhombohedral Bi.", "Our list of phases has no other structure of this formula, so none was compared."], "structure": {"cell": {"a": 4.459, "b": 6.859, "c": 13.483}, "sites": [["Mg", "4g", 0, 0.2165, 0], ["Mg", "8l", 0, 0.2676, 0.3254], ["Pd", "2b", 0, 0.5, 0.5], ["Pd", "4i", 0, 0, 0.1696], ["Pd", "4j", 0.5, 0, 0.3355], ["Bi", "2c", 0.5, 0.5, 0]], "relaxed_in": "r²SCAN", "before_relaxation": {"source": "a calculated one from the Alexandria database", "space_group": "Immm", "cell": {"a": 4.585, "b": 6.689, "c": 13.791}, "sites": [["Mg", "4g", 0, 0.2188, 0], ["Mg", "8l", 0, 0.2661, 0.3239], ["Pd", "2b", 0, 0.5, 0.5], ["Pd", "4i", 0, 0, 0.1684], ["Pd", "4j", 0.5, 0, 0.3374], ["Bi", "2c", 0.5, 0.5, 0]]}}, "values": {"formation_energy_eV_per_atom": -0.58, "energy_above_hull_meV_per_atom": 65, "cohesive_energy_eV_per_atom": 3.33, "band_gap_eV": 0.0, "states_at_fermi_level_per_eV_per_atom": 0.29, "unenhanced_sommerfeld_coefficient_mJ_per_K2_per_mol_of_atoms": 0.69, "density_g_per_cm3": 7.14, "volume_Å3_per_atom": 17.18, "magnetic_order": "none", "formation_energy_with_spin_orbit_eV_per_atom": -0.568, "band_gap_with_spin_orbit_eV": 0.0, "states_at_fermi_level_with_spin_orbit_per_eV_per_atom": 0.3, "dimensions_of_bonding": 3, "is_polar": false, "nearest_neighbours_Å": {"Mg–Pd": 2.68, "Mg–Bi": 2.96}, "neighbours": {"Mg1": "6 Pd (2 at 2.68, 2 at 2.73 and 2 at 2.95 Å), 2 Bi at 2.96 Å and 5 Mg (1 at 2.97 and 4 at 3.24 Å)", "Mg2": "7 Pd at 2.69 to 2.89 Å, 1 Bi at 2.99 Å and 5 Mg (2 at 3.03, 1 at 3.19 and 2 at 3.24 Å)", "Pd1": "8 Mg (4 at 2.68 and 4 at 2.84 Å) and 4 Pd at 3.19 Å", "Pd2": "8 Mg (2 at 2.73, 4 at 2.74 and 2 at 2.79 Å) and 4 Pd (2 at 3.16 and 2 at 3.19 Å)", "Pd3": "8 Mg (2 at 2.69, 4 at 2.89 and 2 at 2.95 Å), 2 Bi at 3.14 Å and 2 Pd at 3.16 Å", "Bi": "8 Mg (4 at 2.96 and 4 at 2.99 Å) and 4 Pd at 3.14 Å"}, "lowest_mixture_of_other_formulas": [{"formula": "MgPd", "space_group": "Pm-3m", "share_of_atoms": 0.778, "formation_energy_eV_per_atom": -0.717, "structure_is_from": "the Materials Project"}, {"formula": "Mg3Bi2", "space_group": "Ia-3", "share_of_atoms": 0.139, "formation_energy_eV_per_atom": -0.324, "structure_is_from": "the Materials Project"}, {"formula": "MgPdBi", "space_group": "F-43m", "share_of_atoms": 0.083, "formation_energy_eV_per_atom": -0.501, "structure_is_by_analogy": true}], "energy_above_that_mixture_meV_per_atom": 65}, "notes_on_the_results": {"notes": ["DFT reaches this structure both by itself and after a learned potential has taken the relaxation's first steps. No distortion of lower symmetry was looked for, except any that an order of spins or orbitals brings, so the crystal may be unstable against one.", "No lower state came from starting with parallel spins."]}, "run_times": {"relaxation_and_ground_state": ["The learned potential PET-MAD, first guess at the structure, which DFT may not use (12 atoms): 12 s on 4 vCPUs (Intel Xeon).", "Our DFT code, r²SCAN single point, 6 runs (12 atoms): from 13 s (48 k-points, spin-polarised) to 22 s (432 k-points) on 4 vCPUs, summing to 96 s.", "Our DFT code, r²SCAN relaxation, 2 runs (12 atoms): 14 s (192 k-points, 7 steps) and 16 s (432 k-points, 5 steps) on 16 vCPUs (AMD EPYC).", "Our DFT code, r²SCAN relaxation (12 atoms, 64 k-points, 4 steps): 13 s on 4 vCPUs (Intel Xeon).", "Our DFT code, r²SCAN single point with band energies (12 atoms, 243 k-points, bands at 171 k-points): 13 s on 16 vCPUs (AMD EPYC).", "Our DFT code, r²SCAN single point with density of states (12 atoms, 135 k-points, 1,080-point k-mesh for the density of states): 11 s on 16 vCPUs (AMD EPYC).", "Our DFT code, r²SCAN+SOC single point with density of states (12 atoms, 135 k-points, 1,080-point k-mesh for the density of states): 35 s on 16 vCPUs (Intel Xeon).", "Together these used 32 vCPU-minutes."]}}